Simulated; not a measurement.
{"formula": "Y4InSi3", "space_group": "Pmm2", "property": "optical response and colour of a metal", "method": {"name": "r²SCAN", "program": "dft", "known_error": "In our tests on 21 metals, its reflectance near 633 nm missed the measured one by 4 percentage points in the median, but by 19 to 28 in copper, TiN and AuAl₂, and in an earlier test by 38 in VN."}, "notes": ["The spectrum is that of independent particles, without local fields or spin–orbit coupling. The free electrons' damping isn't calculated, but taken as 0.1 eV. The transitions between bands are smeared by 0.1 eV, and their lifetimes, which would smooth peaks and dips, are left out.", "A reflectance is a flat surface's at normal incidence, and the colour is that of its mirror reflection in daylight. They and ε are means over polarisations. The film is free-standing and has that mean ε, and the sunlight is AM1.5G. The sphere is far smaller than the wavelength, and a value for a range is a mean over photon energy.", "The lowest plasmon is taken as the first energy at which ε₁ rises through zero with an ε₂ under 2, or under 5 if that zero is sharp. The strongest peak of energy loss can lie far higher. Over 8 eV ε₁ often grazes zero, so the plasmon can be many eV wide, and another zero could have counted. Its energy hasn't been tested against measurement."], "values": {"unscreened_plasma_energy_of_free_electrons_eV": 3.43, "least_unscreened_plasma_energy_over_polarisations_eV": 1.89, "polarisation_of_plasmon_and_onset": "along a", "lowest_plasmon_eV": 14.08, "interband_onset_eV": null, "reflectance_percent": {"450 nm": 42, "550 nm": 43, "633 nm": 40, "650 nm": 40}, "permittivity_at_633_nm": {"ε1": 7.5, "ε2": 12}, "interband_ε2": {"0.5 eV": 25, "0.75 eV": 26, "1 eV": 20, "1.25 eV": 14, "1.5 eV": 10, "2 eV": 12, "3 eV": 13, "5 eV": 9.0}, "colour_CIELAB": {"L*": 71, "a*": 0, "b*": 0, "C*": 0}, "sunlight_absorbed_by_an_opaque_piece_percent": 53, "daylight_through_a_10_nm_film_percent": 32, "width_of_hyperbolic_range_eV": 0.0, "absorption_of_a_small_sphere_in_water_um2_per_um3": {"400 to 700 nm": 14, "700 to 1350 nm": 8.1}, "mean_interband_ε2_from_800_to_2500_nm": 19}, "structure": {"cell": {"a": 3.96, "b": 4.357, "c": 10.834}, "sites": [["Y", "1a", 0, 0, 0], ["Y", "1b", 0, 0.5, 0.4843], ["Y", "1c", 0.5, 0, 0.2687], ["Y", "1d", 0.5, 0.5, 0.7794], ["In", "1a", 0, 0, 0.7077], ["Si", "1b", 0, 0.5, 0.2075], ["Si", "1c", 0.5, 0, 0.5413], ["Si", "1d", 0.5, 0.5, 0.059]], "relaxed_in": "r²SCAN", "starting_structure": "a guess, made by putting other elements into a structure that a learned potential had relaxed, and scaling its cell"}, "ground_state": {"method": "r²SCAN", "program": "dft", "energy_above_hull_meV_per_atom": 44, "magnetic_order": "none"}, "notes_on_the_results": {"notes": ["The free electrons' plasma energy is 3.43 eV (5.0 along a, 1.9 along b and 2.5 along c). The plasmon is given for light polarised along a, where the crystal conducts best. That polarisation's ε₁ first rises through zero at 1.51 eV, but with an ε₂ of 11 that is too damped to count as a plasmon. The lowest zero that is sharp, or has little loss, is the plasmon at 14.08 eV.", "Up to 8 eV, the mean ε₂ of the transitions between bands has a local peak of 15 at 2.2 eV. For light polarised along a, the ε₂ of the transitions between bands is already over 1 at 0.3 eV, the lowest energy that is looked at, so no onset is given. A clear window, in which it stays under 1 just above the plasmon, is looked for only where the plasmon lies under 5 eV.", "The absorption of a small sphere of it in water has no strong, clear peak between 0.5 and 5 eV, but rises to 50 μm² per μm³ by 5 eV. The sphere's plasmon needs ε₁ near −3.5 and a small ε₂.", "From 0.36 eV to 1.51 eV, ε₁ is negative for one polarisation and positive for another, and that is the widest of several such stretches. But to count as hyperbolic it has to be larger in size than ε₂ in both, and no such range is 0.05 eV wide. Within that stretch it comes nearest at 0.64 eV, where ε is −45 + 25i along a, 15 + 21i along b and 8.2 + 43i along c."]}, "run_times": {"this_property": ["r²SCAN single point with independent-particle optics (8 atoms, 336 k-points, 168-point k-mesh for the optics, 110 bands, k·p interpolation between the k-points): 50 s on 4 vCPUs (AMD EPYC)."]}}